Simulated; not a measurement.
{"material": "amorphous Hf₇₆Ti₁₃Al₁₁ oxide", "family": "optical oxide films and glasses", "design": {"base": "Hf", "second": "Al", "second_percent": 11, "third": "Ti", "third_percent": 13, "fourth": null, "fourth_percent": 0}, "nominal_atomic_percent": {"Al": 3.74, "Hf": 25.81, "O": 66.04, "Ti": 4.41}, "method": "One cell of this glass, which learned potentials quenched from the melt and DFT then relaxed. One cell's values scatter about the glass's. Springs kept the hot anions from pairing. So fast a quench leaves more disorder than a real glass has, and the composition may really crystallise or unmix. VASP then calculated the cells in r²SCAN+rVV10 at one k-point, without spin. A cell counts as relaxed if no force is over 0.15 eV/Å. A learned potential proposes how the ions follow a strain or a field, and directions in which it slides are pinned. That can leave one cell's modulus a fifth too high. The moduli are Voigt's averages, an upper bound. Neighbours are counted within 1.32 times the cation's usual distance to its three nearest anions, and their means are over the cations. The mean bond length averages each kind of bond's median. The formation energy is from the elements' crystals and molecules, whose runs had their own cutoff and k-meshes, with no correction. The electrons' responses are plain r²SCAN's. The spectrum is of independent electrons on a finer mesh, with the empty bands raised by HSE06's shift. Tauc's line is fitted where α is 30,000 to 200,000 per cm, and no gap is given where it ends well below the cells' lowest transitions. The index is at 633 nm, from ε∞ in a finite field, with that spectrum's dispersion.", "check_against_measurements": {"summary": "Against measurements on dense films and bulk glasses of oxides and oxynitrides, this method's mean error, and its root-mean-square error in a change, were: density 1% low and 5% (45 cases); Young's modulus 18% low and 21% (29 cases); index 1% high and 3% (34 cases); dielectric constant κ 3% low and 37% (76 cases); Tauc gap 13% low and 23% (31 cases, and 1 with no value). Over amorphous materials of all sorts, they were 1% high and 2% for 50 bond lengths, and 1% high and 13% for 53 coordination numbers. No formation energy or thermal conductivity was compared.", "properties": {"density": {"bar": "met", "least_change_taken_as_resolved": "12%"}, "Young's modulus": {"bar": "missed, with an error in a change of 21% (23% among films), against a bar of 11% and 64% for predicting no change", "least_change_taken_as_resolved": "26%"}, "refractive index": {"bar": "missed, with an error in a change of 4.1% among films, against a bar of 3.5% and 19% for predicting no change", "least_change_taken_as_resolved": "7%"}, "dielectric constant κ": {"bar": "missed, with an error in a change of 37% (45% among films), against a bar of 15% and 90% for predicting no change", "least_change_taken_as_resolved": "57%"}, "Tauc gap": {"bar": "missed, with an error in a change of 23%, against a bar of 9% and 39% for predicting no change", "least_change_taken_as_resolved": "26%"}, "mean bond length": {"bar": "missed, with an error in a change of 2.7% among films, against a bar of 2% and 22% for predicting no change", "least_change_taken_as_resolved": "4%"}, "mean coordination number": {"bar": "missed, with an error in a change of 13% (15% among films), against a bar of 10% and 69% for predicting no change", "least_change_taken_as_resolved": "17%"}}}, "atoms_in_the_cell": {"Al": 4, "Hf": 26, "O": 66, "Ti": 4}, "density_g_per_cm3": 8.465, "youngs_modulus_gpa": 164.195, "mean_coordination": 6.176, "mean_bond_length_angstrom": 2.059, "formation_energy_ev_per_atom": -3.635, "static_dielectric_constant": 18.418, "refractive_index": 2.11, "tauc_gap_ev": 4.15, "bulk_modulus_gpa": 155.452, "shear_modulus_gpa": 62.009, "electronic_dielectric_constant": 4.312, "hse06_gap_between_levels_at_gamma_ev": 4.045, "failures": [], "structure_from_the_learned_potential": {"cubic_cell_side_angstrom": 10.585, "positions_angstrom": {"Al": [[8.686, 2.493, 3.451], [6.087, 8.354, 9.033], [7.797, 8.006, 0.861], [1.245, 10.503, 7.874]], "Hf": [[1.096, 1.654, 2.655], [6.077, 0.278, 2.124], [3.579, 10.53, 0.018], [9.524, 5.06, 2.242], [8.313, 0.496, 9.273], [5.735, 2.346, 10.026], [9.379, 8.066, 8.769], [3.928, 3.663, 4.641], [10.173, 1.663, 6.256], [3.937, 7.041, 4.838], [6.136, 4.533, 1.881], [3.551, 4.801, 9.887], [3.104, 7.783, 8.563], [4.387, 7.552, 1.238], [7.235, 8.803, 6.197], [1.066, 4.845, 4.512], [8.968, 10.081, 3.58], [3.216, 2.356, 7.595], [0.916, 4.827, 7.731], [3.848, 10.536, 5.269], [5.548, 5.565, 7.413], [8.683, 4.97, 9.4], [1.23, 6.694, 0.739], [0.27, 9.858, 0.317], [6.736, 1.378, 6.364], [0.533, 8.332, 5.939]], "O": [[4.655, 2.161, 5.97], [7.485, 9.371, 8.424], [7.249, 3.999, 10.488], [1.082, 6.312, 5.979], [5.17, 3.463, 3.167], [7.831, 3.878, 2.644], [4.774, 3.875, 8.365], [10.238, 3.687, 9.014], [2.19, 3.576, 9.014], [9.264, 8.228, 6.732], [10.127, 10.029, 8.722], [2.776, 8.752, 5.152], [8.671, 1.5, 7.459], [3.997, 1.521, 9.275], [7.578, 4.773, 7.462], [2.021, 3.054, 3.925], [8.172, 6.872, 9.895], [4.744, 1.347, 1.003], [8.103, 6.612, 2.045], [0.803, 5.755, 2.645], [0.362, 7.957, 9.978], [1.603, 8.7, 7.662], [4.807, 3.881, 0.521], [5.542, 6.371, 2.563], [7.403, 9.141, 2.33], [2.857, 8.239, 0.027], [2.084, 10.496, 1.516], [10.15, 5.442, 0.377], [7.06, 0.968, 0.208], [1.726, 0.21, 9.64], [9.619, 5.257, 4.338], [7.774, 1.087, 2.97], [1.518, 2.482, 0.826], [2.282, 0.37, 3.917], [4.701, 9.513, 1.438], [7.947, 2.907, 5.194], [7.323, 5.801, 4.857], [5.772, 7.978, 4.778], [3.903, 6.972, 6.873], [0.253, 8.97, 4.08], [5.163, 0.425, 3.854], [5.691, 10.208, 6.376], [1.02, 1.797, 7.783], [10.013, 1.397, 4.258], [9.951, 6.095, 8.129], [2.432, 3.928, 6.407], [2.91, 0.443, 6.99], [2.994, 5.444, 4.123], [4.528, 9.229, 9.012], [0.387, 10.419, 6.273], [10.264, 0.143, 2.131], [2.002, 6.073, 9.083], [8.81, 9.271, 0.085], [5.005, 5.11, 5.588], [9.895, 1.315, 10.33], [8.315, 8.26, 4.473], [6.16, 7.916, 0.173], [10.343, 3.827, 6.183], [0.777, 8.351, 1.761], [8.039, 0.013, 5.459], [3.1, 5.867, 0.97], [4.673, 6.369, 9.244], [6.522, 1.544, 8.326], [10.173, 3.153, 2.601], [6.463, 7.385, 7.546], [3.247, 7.926, 2.922]], "Ti": [[0.742, 2.292, 9.802], [1.881, 9.234, 3.083], [8.461, 4.614, 5.724], [7.127, 7.147, 3.672]]}}, "structure_relaxed_by_dft": {"cubic_cell_side_angstrom": 10.556, "positions_angstrom": {"Al": [[8.68, 2.489, 3.447], [6.059, 8.341, 8.998], [7.77, 7.98, 0.845], [1.226, 10.467, 7.842]], "Hf": [[1.116, 1.638, 2.658], [6.063, 0.286, 2.125], [3.562, 10.507, 0.025], [9.501, 5.069, 2.245], [8.276, 0.503, 9.247], [5.714, 2.346, 10.012], [9.353, 8.044, 8.734], [3.943, 3.633, 4.611], [10.13, 1.647, 6.235], [3.919, 6.986, 4.817], [6.154, 4.542, 1.869], [3.528, 4.777, 9.872], [3.088, 7.756, 8.543], [4.374, 7.529, 1.225], [7.224, 8.784, 6.188], [1.064, 4.787, 4.475], [8.954, 10.055, 3.574], [3.21, 2.342, 7.569], [0.926, 4.814, 7.688], [3.853, 10.462, 5.277], [5.521, 5.548, 7.4], [8.661, 4.958, 9.356], [1.22, 6.681, 0.738], [0.26, 9.835, 0.307], [6.714, 1.388, 6.346], [0.552, 8.287, 5.912]], "O": [[4.657, 2.152, 5.964], [7.464, 9.348, 8.392], [7.234, 3.994, 10.462], [1.104, 6.266, 5.96], [5.217, 3.448, 3.162], [7.845, 3.855, 2.622], [4.751, 3.863, 8.35], [10.203, 3.673, 8.969], [2.176, 3.559, 8.982], [9.243, 8.201, 6.698], [10.089, 10.012, 8.687], [2.746, 8.697, 5.152], [8.634, 1.507, 7.452], [3.977, 1.517, 9.258], [7.542, 4.775, 7.443], [2.06, 3.009, 3.915], [8.14, 6.856, 9.863], [4.722, 1.357, 1.018], [8.038, 6.57, 2.021], [0.807, 5.764, 2.635], [0.358, 7.937, 9.944], [1.577, 8.667, 7.653], [4.802, 3.891, 0.535], [5.501, 6.362, 2.563], [7.38, 9.103, 2.32], [2.835, 8.222, 0.031], [2.072, 10.481, 1.511], [10.111, 5.422, 0.372], [7.04, 0.976, 0.229], [1.71, 0.219, 9.603], [9.595, 5.303, 4.342], [7.766, 1.085, 2.961], [1.505, 2.485, 0.824], [2.296, 0.343, 3.909], [4.685, 9.491, 1.44], [7.945, 2.9, 5.174], [7.289, 5.779, 4.831], [5.739, 7.967, 4.775], [3.887, 6.943, 6.859], [0.245, 8.937, 4.064], [5.162, 0.434, 3.868], [5.68, 10.181, 6.382], [1.013, 1.789, 7.746], [10.003, 1.372, 4.235], [9.918, 6.078, 8.084], [2.433, 3.905, 6.384], [2.897, 0.424, 6.969], [2.984, 5.397, 4.089], [4.502, 9.212, 8.985], [0.379, 10.376, 6.241], [10.236, 0.151, 2.119], [1.989, 6.052, 9.062], [8.782, 9.249, 0.076], [4.987, 5.098, 5.567], [9.862, 1.311, 10.306], [8.288, 8.238, 4.459], [6.134, 7.912, 0.165], [10.323, 3.803, 6.142], [0.763, 8.343, 1.749], [8.03, 0.028, 5.457], [3.081, 5.854, 0.968], [4.654, 6.355, 9.234], [6.494, 1.556, 8.316], [10.209, 3.198, 2.694], [6.434, 7.37, 7.519], [3.236, 7.906, 2.919]], "Ti": [[0.735, 2.285, 9.77], [1.872, 9.199, 3.078], [8.443, 4.628, 5.704], [7.087, 7.154, 3.659]]}}, "run_times": ["melt and quench on the learned potential PET-MAD-S 1.6 (with VASP's single points, to correct its pressure), 6 runs (98 to 103 atoms): 4,903 to 10,305 s each on 4 vCPUs (AMD EPYC).", "r²SCAN+rVV10 relaxation in VASP, 6 runs (98 to 103 atoms): 448 to 1,556 s each on 16 vCPUs (AMD EPYC, Intel Xeon).", "r²SCAN response to a field in VASP, 4 runs (100 to 103 atoms): 816 to 2,543 s each on 16 vCPUs (AMD EPYC, Intel Xeon).", "r²SCAN+rVV10 force constants in VASP, 4 runs (100 to 103 atoms): 657 to 1,148 s each on 16 vCPUs (AMD EPYC, Intel Xeon).", "r²SCAN+rVV10 elastic constants in VASP, 6 runs (98 to 103 atoms): 1,079 to 3,496 s each on 16 vCPUs (AMD EPYC, Intel Xeon).", "HSE06 levels in VASP, 4 runs (100 to 103 atoms): 155 to 318 s each on 16 vCPUs (AMD EPYC, Intel Xeon).", "r²SCAN optical spectrum in VASP, 4 runs (100 to 103 atoms): 604 to 1,059 s each on 16 vCPUs (AMD EPYC)."]}